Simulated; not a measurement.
{"formula": "Pd7Pt2In3", "space_group": "Fmmm", "property": "electric field gradients and quadrupole couplings", "method": {"name": "r²SCAN", "program": "our DFT code", "known_error": "These runs use's own PAW data, which differ from the ground state's."}, "notes": ["The gradients are for atoms at rest. Vzz is the tensor's principal value of largest size. A coupling is the size of eQVzz/h, for the isotope's tabulated quadrupole moment Q (Stone, IAEA, INDC(NDS)-0833, 2021). A site's number counts its element's sites in the structure's order.", "Spin–orbit coupling is left out, which can move the gradients at and beside Pt and In. In our tests it moved some heavy elements' by next to nothing, and Bi's in Bi₂Se₃ by over half.", "We haven't compared a gradient at Pt with measurement, so the known error doesn't cover it."], "values": {"sites": {"Pd1": {"Vzz_1e21_V_per_m2": -3.78, "asymmetry": 0.13, "isotope": "105Pd", "quadrupole_coupling_size_MHz": 60.3, "highest_NQR_line_MHz": 18.0}, "Pd2": {"Vzz_1e21_V_per_m2": 3.64, "asymmetry": 0.02, "isotope": "105Pd", "quadrupole_coupling_size_MHz": 58.1, "highest_NQR_line_MHz": 17.4}, "Pd3": {"Vzz_1e21_V_per_m2": 3.59, "asymmetry": 0.06, "isotope": "105Pd", "quadrupole_coupling_size_MHz": 57.3, "highest_NQR_line_MHz": 17.2}, "Pt": {"Vzz_1e21_V_per_m2": -7.5, "asymmetry": 0.13, "Vzz_axis": "along b"}, "In1": {"Vzz_1e21_V_per_m2": 1.49, "asymmetry": 0.13, "isotope": "115In", "quadrupole_coupling_size_MHz": 27.9, "highest_NQR_line_MHz": 4.65}, "In2": {"Vzz_1e21_V_per_m2": 0.64, "asymmetry": 0.21, "isotope": "115In", "quadrupole_coupling_size_MHz": 12.0, "highest_NQR_line_MHz": 2.0}}}, "structure": {"cell": {"a": 5.819, "b": 7.595, "c": 17.448}, "sites": [["Pd", "4a", 0, 0, 0], ["Pd", "8f", 0.25, 0.25, 0.25], ["Pd", "16j", 0.25, 0.25, 0.0837], ["Pt", "8i", 0, 0, 0.3339], ["In", "4b", 0, 0, 0.5], ["In", "8i", 0, 0, 0.1667]], "relaxed_in": "r²SCAN", "starting_structure": "a calculated one from the Alexandria database"}, "ground_state": {"method": "r²SCAN", "program": "our DFT code", "energy_above_hull_meV_per_atom": 16, "magnetic_order": "none"}, "notes_on_the_results": {"notes": ["By Löwdin's projections in our DFT code, Pt's d orbitals hold 9.12 electrons, and dxy + dx²−y² − (dxz + dyz)/2 − dz² is −0.04, with z along the axis of Vzz. These counts move charge from anions to cations, so they compare only between sites with like neighbours, and to about 0.03 electron. A positive imbalance makes Vzz more positive, but uneven p orbitals, which aren't counted, often outweigh it.", "The gradient at Pd1, Pd2, Pd3 and Pt is what is left of large parts that cancel. In our repeats of gradients over 0.3 × 10²¹ V/m² that passed our other checks, our DFT code's and VASP's sizes differed by over a quarter at 3 of 36 sites of Pd.", "At Pd1, Pd2, Pd3, In1 and In2, a coarser mesh of k-points may change the gradient by up to a quarter, or by 0.04 × 10²¹ V/m² where it is small."]}, "run_times": {"this_property": ["Our DFT code, r²SCAN single point with electric field gradients (12 atoms, 1,008 k-points): 92 s on 4 vCPUs (Intel Xeon).", "Our DFT code, r²SCAN single point with electric field gradients on a coarser k-mesh as a check (12 atoms, 495 k-points): 23 s on 4 vCPUs (Intel Xeon).", "Our DFT code, r²SCAN single point (12 atoms, 495 k-points): 22 s on 16 vCPUs (AMD EPYC).", "Together these used 14 vCPU-minutes."]}}